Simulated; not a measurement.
{"formula": "Pr3Ir4Ge13", "space_group": "Pm-3n", "property": "electric field gradients and quadrupole couplings", "method": {"name": "r²SCAN", "program": "our DFT code", "known_error": "These runs use's own PAW data, which differ from the ground state's."}, "notes": ["The gradients are for atoms at rest. Vzz is the tensor's principal value of largest size. A coupling is the size of eQVzz/h, for the isotope's tabulated quadrupole moment Q (Stone, IAEA, INDC(NDS)-0833, 2021). A site's number counts its element's sites in the structure's order.", "Spin–orbit coupling is left out, which can move the gradients at and beside Ir. In our tests it moved some heavy elements' by next to nothing, and Bi's in Bi₂Se₃ by over half.", "In our tests on five metals of lanthanides with 4f in the core, each relaxed in both codes, our DFT code's and VASP's gradients at atoms other than the lanthanide and Pt differed by up to a quarter, and small ones and their asymmetries by more.", "Any hyperfine field from the 4f moments of Pr is left out.", "The remaining notes are on the crystal's structure and ground state.", "Pr is calculated as trivalent, with its 4f electrons held in the core, so their moment and levels are left out. Its PAW file is pslibrary's, regenerated with an added f projector that was set by agreement with VASP.", "The ground state's values with spin–orbit coupling are our DFT code's without it, plus the changes that VASP finds in r²SCAN, since our DFT code can't add it with our PAW files that hold 4f electrons in the core."], "structure": {"cell": {"a": 9.118}, "sites": [["Pr", "6c", 0.25, 0, 0.5], ["Ir", "8e", 0.25, 0.25, 0.25], ["Ge", "2a", 0, 0, 0], ["Ge", "24k", 0, 0.1443, 0.2991]], "relaxed_in": "r²SCAN", "starting_structure": "a calculated one from the Materials Project"}, "values": {"sites": {"Pr": {"Vzz_1e21_V_per_m2": null}, "Ir": {"Vzz_1e21_V_per_m2": 9.52, "asymmetry": 0.0, "Vzz_axis": "along ⟨111⟩", "isotope": "191Ir", "quadrupole_coupling_size_MHz": 188, "highest_NQR_line_MHz": 93.9}, "Ge1": {"Vzz_1e21_V_per_m2": 0.0}, "Ge2": {"Vzz_1e21_V_per_m2": 14.9, "asymmetry": 0.6, "isotope": "73Ge", "quadrupole_coupling_size_MHz": 70.7, "highest_NQR_line_MHz": 11.4}}}, "ground_state": {"method": "r²SCAN", "program": "our DFT code", "energy_above_hull_meV_per_atom": 86, "magnetic_order_without_4f_moments": "none"}, "notes_on_the_results": {"notes": ["In 10²¹ V/m², Vzz comes out as +13.1 (asymmetry 0.00) at Pr. That isn't given as a value, since the 4f electrons are frozen as a round shell, which leaves out their own gradient.", "Among the atoms of Ir, Vzz lies along 4 different directions.", "By Löwdin's projections in our DFT code, Ir's d orbitals hold 8.05 electrons, and dxy + dx²−y² − (dxz + dyz)/2 − dz² is +0.15, with z along the axis of Vzz. These counts move charge from anions to cations, so they compare only between sites with like neighbours, and to about 0.03 electron. A positive imbalance makes Vzz more positive, but uneven p orbitals, which aren't counted, often outweigh it.", "The gradient at Ir is less sure than the known error says.", "At Ge2, a coarser mesh of k-points may change the gradient by up to a quarter, or by 0.04 × 10²¹ V/m² where it is small."]}, "run_times": {"this_property": ["Our DFT code, r²SCAN single point with electric field gradients (40 atoms, 128 k-points): 94 s on 4 vCPUs (Intel Xeon).", "Our DFT code, r²SCAN single point with electric field gradients on a coarser k-mesh as a check (40 atoms, 5×5×5 k-mesh): 98 s on 4 vCPUs (Intel Xeon).", "Our DFT code, r²SCAN single point (40 atoms, 128 k-points): 56 s on 16 vCPUs (Intel Xeon).", "Together these used 28 vCPU-minutes."]}}